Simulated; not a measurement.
{"formula": "Ti4Nb5In2", "space_group": "C2/m", "property": "electric field gradients and quadrupole couplings", "method": {"name": "r²SCAN", "program": "dft", "known_error": "In our tests on 74 crystals, 83 quadrupole couplings of various elements lay typically 10% from the measured ones, and within 25% four times in five, though small ones can be far off."}, "notes": ["The gradients are for atoms at rest. Vzz is the tensor's principal value of largest size. A coupling is the size of eQVzz/h, for the isotope's tabulated quadrupole moment Q (Stone, IAEA, INDC(NDS)-0833, 2021). A site's number counts its element's sites in the structure's order.", "Spin–orbit coupling is left out, which can move the gradients at and beside In. In our tests it moved some heavy elements' by next to nothing, and Bi's in Bi₂Se₃ by over half."], "structure": {"cell": {"a": 10.466, "b": 3.399, "c": 11.684, "beta": 105.54}, "sites": [["Ti", "4i", 0.0968, 0, 0.6214], ["Ti", "4i", 0.2973, 0, 0.9118], ["Nb", "2a", 0, 0, 0], ["Nb", "4i", 0.1769, 0, 0.2761], ["Nb", "4i", 0.3631, 0, 0.5521], ["In", "4i", 0.4364, 0, 0.1844]], "relaxed_in": "r²SCAN", "starting_structure": "a calculated one from the Alexandria database"}, "values": {"sites": {"Ti1": {"Vzz_1e21_V_per_m2": -2.68, "asymmetry": 0.24, "isotope": "49Ti", "quadrupole_coupling_size_MHz": 16.0, "highest_NQR_line_MHz": 3.41}, "Ti2": {"Vzz_1e21_V_per_m2": 0.82, "asymmetry": 0.47, "isotope": "49Ti", "quadrupole_coupling_size_MHz": 4.89, "highest_NQR_line_MHz": 1.02}, "Nb1": {"Vzz_1e21_V_per_m2": 6.34, "asymmetry": 0.61, "isotope": "93Nb", "quadrupole_coupling_size_MHz": 49.1, "highest_NQR_line_MHz": 7.93}, "Nb2": {"Vzz_1e21_V_per_m2": 5.83, "asymmetry": 0.15, "isotope": "93Nb", "quadrupole_coupling_size_MHz": 45.1, "highest_NQR_line_MHz": 7.5}, "Nb3": {"Vzz_1e21_V_per_m2": 5.1, "asymmetry": 0.23, "isotope": "93Nb", "quadrupole_coupling_size_MHz": 39.5, "highest_NQR_line_MHz": 6.55}, "In": {"Vzz_1e21_V_per_m2": 7.77, "asymmetry": 0.42, "Vzz_axis": "along b", "isotope": "115In", "quadrupole_coupling_size_MHz": 145, "highest_NQR_line_MHz": 23.8}}}, "ground_state": {"method": "r²SCAN", "program": "dft", "energy_above_hull_meV_per_atom": 71, "magnetic_order": "none"}, "notes_on_the_results": {"notes": ["By Löwdin's projections, In's p orbital along the axis of Vzz holds 0.78 electrons, and the two across it 0.94 each on average. These counts move charge from anions to cations, so they compare only between sites with like neighbours, and to about 0.03 electron. In our tests an imbalance of under 0.2 electron followed the gradient poorly.", "At Ti1, Ti2, Nb1, Nb2 and Nb3, a coarser mesh of k-points may change the gradient by up to a quarter, or by 0.04 × 10²¹ V/m² where it is small."]}, "run_times": {"this_property": ["r²SCAN single point with electric field gradients, 2 runs (11 atoms): 19 s (480 k-points) and 20 s (960 k-points) on 16 vCPUs (AMD EPYC).", "r²SCAN single point (11 atoms, 480 k-points): 11 s on 16 vCPUs (AMD EPYC).", "Together these used 13 vCPU-minutes."]}}